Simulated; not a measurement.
{"formula": "C12H8Cl2N2O5", "space_group": "P-1", "property": "effective masses", "method": {"name": "r²SCAN+rVV10 without spin–orbit coupling or phonons, as the bare bands' conductivity masses, averaged over each edge's carriers at 300 K", "program": "The DFT code and BoltzTraP2 26.3.1"}, "notes": ["A carrier's mass is the harmonic mean over directions.", "The distance to the next band is the least at one k-point, among the states within 0.1 eV of the edge.", "A density-of-states mass gives the effective density of states at 300 K, and can lie under the conductivity mass where a band isn't parabolic.", "Values are capped at 50 mₑ. A heavier mass is only rough, and the interpolation's noise can make it far too light.", "Coordinates of k are in the reciprocal axes of the conventional cell."], "caution": "Some of these results are doubtful; see the notes after them.", "values": {"electron_mass_mₑ": "over 50", "electron_masses_by_direction_mₑ": {"at 9° from the normal to the ac plane": 42, "at 9° from a": "over 50", "at 3° from the normal to the ab plane": "over 50"}, "electron_density_of_states_mass_mₑ": 18, "effective_density_of_conduction_states_at_300_K_per_cm3": 1.9e+21, "conduction_bottom_at": "near k = (0.23, −0.4, 0.02)", "distance_to_the_next_conduction_band_eV": 0.16, "hole_mass_mₑ": 3.7, "hole_masses_by_direction_mₑ": {"along a": 1.3, "at 5° from the normal to the ac plane": "over 50", "normal to the ab plane": "over 50"}, "hole_density_of_states_mass_mₑ": 6.1, "effective_density_of_valence_states_at_300_K_per_cm3": 3.8e+20, "valence_top_at": "zone-boundary point k = (0, 0, 0.5)", "distance_to_the_next_valence_band_eV": 0.39}, "structure": {"cell": {"a": 6.022, "b": 9.842, "c": 10.939, "alpha": 83.42, "beta": 75.35, "gamma": 77.08}, "sites": [["C", "2i", -0.0107, 0.3975, 0.3098], ["C", "2i", 0.0491, 0.2904, 0.3988], ["C", "2i", 0.1077, 0.5075, 0.2891], ["C", "2i", 0.2145, 0.1137, 0.0829], ["C", "2i", 0.2792, 0.5052, 0.3538], ["C", "2i", 0.2949, 0.001, 0.1596], ["C", "2i", 0.3277, 0.2255, 0.0588], ["C", "2i", 0.3284, 0.3929, 0.4381], ["C", "2i", 0.4167, 0.8802, 0.8087], ["C", "2i", 0.4225, 0.1184, 0.7041], ["C", "2i", 0.4796, 0.0027, 0.2153], ["C", "2i", 0.4868, 0.769, 0.8895], ["H", "2i", 0.0637, 0.593, 0.2224], ["H", "2i", 0.0688, 0.115, 0.0415], ["H", "2i", 0.2086, 0.5321, 0.8076], ["H", "2i", 0.2793, 0.877, 0.7623], ["H", "2i", 0.2992, 0.1623, 0.5532], ["H", "2i", 0.3742, 0.5896, 0.3371], ["H", "2i", 0.4041, 0.6794, 0.9103], ["H", "2i", 0.4618, 0.3839, 0.4906], ["O", "2i", 0.044, 0.3539, 0.9617], ["O", "2i", 0.1759, 0.6127, 0.7492], ["O", "2i", 0.3685, 0.0777, 0.6076], ["O", "2i", 0.3691, 0.4258, 0.9309], ["O", "2i", 0.3925, 0.2392, 0.7308], ["N", "2i", 0.2133, 0.2878, 0.4598], ["N", "2i", 0.2412, 0.3429, 0.9782], ["Cl", "2i", 0.1006, 0.845, 0.5665], ["Cl", "2i", 0.1506, 0.8632, 0.1879]], "relaxed_in": "r²SCAN+rVV10", "starting_structure": "a measured one from the Crystallography Open Database"}, "ground_state": {"method": "r²SCAN+rVV10", "program": "dft", "energy_above_hull_meV_per_atom": 381, "magnetic_order": "none"}, "notes_on_the_results": {"notes": ["Electrons, whose edge lies at a point near k = (0.23, −0.4, 0.02): 41.8 mₑ at 9° from the normal to the ac plane, 190 at 9° from a and 710 at 3° from the normal to the ab plane, with a harmonic mean of 98. Their density-of-states mass, with all bands and valleys, is 18.0 mₑ. At the edge's own wavevector, the next band lies 0.24 eV higher. Among the states within 0.1 eV of the edge, that vertical distance falls to about 0.16 eV.", "Holes, whose edge lies at the zone-boundary point k = (0, 0, 0.5): 1.27 mₑ along a, 59 at 5° from the normal to the ac plane and 1200 normal to the ab plane, with a harmonic mean of 3.72. Their density-of-states mass, with all bands and valleys, is 6.13 mₑ. At the edge's own wavevector, the next band lies 0.44 eV lower. Among the states within 0.1 eV of the edge, that vertical distance falls to about 0.39 eV.", "HSE06 puts the valence top at Γ, so the holes' masses may differ from these.", "The remaining notes are on the crystal's structure and ground state.", "Its volume ends 5% smaller than in the measured structure from which it began. The calculation leaves out thermal and zero-point expansion.", "In our tests on crystals of molecules, so narrow a gap in r²SCAN+rVV10 was typically 25 to 40% narrower than HSE06's, which may itself be too narrow."], "on_the_method": {"known_error": "We have no test on crystals of molecules or on bands as narrow as its electrons' and holes', whose masses depend strongly on the functional, and whose real carriers often hop as small polarons."}}, "run_times": {"this_property": ["r²SCAN+rVV10 single point with band energies, 6 runs (58 atoms, 18 k-points): from 9 s (bands at 2 k-points) to 5.2 min (bands at 320 k-points) on 16 vCPUs, summing to 8.5 min.", "BoltzTraP2, band interpolation and Boltzmann transport (58 atoms, 4 bands, 469 irreducible k-points): 3 s on 4 vCPUs (AMD EPYC).", "Together these used 2.3 vCPU-hours."]}}